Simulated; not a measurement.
{"formula": "KInBr3", "space_group": "P-3", "property": "point defect", "of": {"defect": "Cl on Br's site", "site": ["Br", "6g", 0.086, 0.3898, 0.1243]}, "method": {"name": "r²SCAN+rVV10 supercell at one k-point, searched from several starting structures in PBEsol, corrected for its size, and set against HSE06's band edges", "program": "VASP 6.6.1, with our DFT code for the band edges and the permittivity, and pydefect 0.10.1 for the correction"}, "notes": ["Charges from +2 to −2 were calculated, in a supercell of 60 atoms whose images lie 13.7 Å apart. There, at one mean-value k-point, away from Γ, VASP relaxed 16 defect structures with PBEsol, and then, with r²SCAN+rVV10, the best at each charge that the defect held. A relaxation stops, often at its first step in the second functional, once it is predicted to gain under 4 meV more in the first or 8 meV in the second, and that gain is counted. One that runs out of steps may have up to 50 meV left. The size correction (after Kumagai and Oba) uses a static permittivity of 6.9 to 7.7 by axis. Of two sites it is on the one that is lowest at a charge of 0, by 0.01 eV in PBEsol. Its other charges were started only there, and on another site its levels may differ.", "An electron that might trap itself beside it wasn't sought. Only the nearest neighbours are listed, so longer bonds may be left out.", "The remaining notes are on the crystal's structure and ground state.", "The gap of a halide in r²SCAN+rVV10 is typically 25 to 35% too narrow, by our tests."], "caution": "Some of these results are doubtful; see the notes after them.", "structure": {"cell": {"a": 8.469, "c": 10.733}, "sites": [["K", "2c", 0, 0, 0.2379], ["K", "2d", "1/3", "2/3", 0.3714], ["In", "2d", "1/3", "2/3", 0.7428], ["In", "2d", "1/3", "2/3", 0.997], ["Br", "6g", 0.086, 0.3898, 0.1243], ["Br", "6g", 0.0956, 0.3811, 0.6193]], "relaxed_in": "r²SCAN+rVV10", "starting_structure": "a calculated one from the Materials Project"}, "values": {"stable_charges": null, "transition_levels": null, "formation_energy_with_fermi_level_at_valence_band_top_eV": null, "formation_energy_with_fermi_level_in_mid_gap_eV": null}, "ground_state": {"method": "r²SCAN+rVV10", "program": "our DFT code", "energy_above_hull_meV_per_atom": 0, "magnetic_order": "none"}, "notes_on_the_results": {"notes": ["The band edges are HSE06's, by our DFT code, 3.3 eV apart. Aligned by the mean electrostatic potential, HSE06's valence-band top lies 0.30 eV below r²SCAN+rVV10's, and its conduction-band bottom 0.24 eV above r²SCAN+rVV10's, whose gap is 2.79 eV with the supercell's settings. Unless it is said below, a deep level stays put while those edges move, so its depth changes by that edge's shift.", "The defect's levels aren't settled, since at a charge of +2 and −2 the whole cell rearranged. Started from the same rearrangement, the perfect supercell gains nothing that matters in PBEsol, so the rearrangement is the defect's own, and reaches too far for this cell.", "The study goes on without counting those runs of the defect, so none of the numbers below is settled. That leaves no calculated state at a charge of +2 and −2, though one there may be stable. It may lie far lower, so any formation energy below may be far too high, and any charge beyond those that were calculated is a guess. The states that are counted give no level in the gap.", "At a charge of 0, it has 1 In at 2.48 Å, where Br had 1 In at 2.62 Å.", "Formation energy, not settled: 0.05 eV with the Fermi level in mid-gap (0.05 eV at the valence-band top and 0.05 eV at the conduction-band bottom), under the conditions of growth that favour the defect most, with chemical potentials, counted from the elements at 0 K, of −1.87 eV for Cl and −1.24 eV for Br, in equilibrium with solid KInCl₃ (structure by analogy).", "At a charge of +2 at least one starting structure didn't settle, or rearranged the whole cell, and is left out.", "These further numbers aren't settled. States at a charge of +2 and −2 aren't counted, since the whole cell rearranged. If they are counted, then by r²SCAN+rVV10's own states, at +2, 0, −1 and −2, (+2/0) lies 0.77 eV above the valence-band top, and (0/−2) lies 0.33 eV below the conduction-band bottom. At a charge of +1 the search for a trapped hole found one that is bound by 0.51 eV, but only 22% of it lies on its leading atom. The distortion that traps the hole costs 0.81 eV, so that its light would peak at 2.00 eV."], "on_the_method": {"known_error": "This sort of defect wasn't checked systematically, but donors' levels deeper than 0.1 eV were 0.4 eV from measured ones on average, and anion vacancies' 0.6 eV; formation energies were 0.5 eV off for Schottky and Frenkel pairs, nearly all in halides, and a like calculation of neutral oxygen vacancies was 0.8 eV off."}}, "run_times": {"this_property": ["Our DFT code, r²SCAN single point (20 atoms, 18 k-points): 10 s on 4 vCPUs (AMD EPYC).", "Our DFT code, r²SCAN single point (20 atoms, 72 k-points): 9 s on 16 vCPUs (AMD EPYC).", "Our DFT code, r²SCAN single point with band energies, 2 runs (20 atoms, 18 k-points): 9 s (bands at 14 k-points) and 15 s (bands at 37 k-points) on 16 vCPUs (AMD EPYC).", "Our DFT code, r²SCAN single point with band energies (20 atoms, 18 k-points, bands at 7 k-points): 14 s on 4 vCPUs (AMD EPYC).", "Our DFT code, HSE06 single point (20 atoms, 18 k-points): 53 s on 32 vCPUs (AMD EPYC).", "Our DFT code, r²SCAN single point with band energies (20 atoms, 36 k-points, bands at 4 k-points): 13 s on 4 vCPUs (AMD EPYC).", "Our DFT code, r²SCAN DFPT Γ-point phonons, permittivity and Born charges with their ground state (20 atoms, 24 k-points, further k-points of its own for the field's response): 55 s on 16 vCPUs (AMD EPYC).", "pydefect, finite-size charge corrections, 29 runs: 2 to 4 s each on 4 vCPUs, summing to 71 s.", "Its runs, timed or not, include those on the perfect crystal, and any on an element, but not those behind its hull of competing phases."]}}